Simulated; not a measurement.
{"formula": "LaCo3P2", "space_group": "Pmmn", "property": "magnetic ground state among collinear orders", "method": {"name": "r²SCAN", "program": "dft", "known_error": "On metals of V to Ni other than oxides and halides in our tests, it told rightly whether a magnet has a net moment or is an antiferromagnet in 82 of 96, made strong magnets' net moments 14% too large on average, and gave moments to 13 of 22 that have no magnetic order. Its competing phases and elements may have used any of our builds. Put on one zero, their energies agreed within 0.13 meV per atom in nine of ten, but about one magnetic run in fifty ended in another state."}, "notes": ["The moments are spins alone, and a site's is that within a sphere whose radius is about 0.4 of its atom's shortest bond.", "A label such as Co1 counts that element's sites, in the structure's order.", "The polarisation is averaged over about 0.1 eV.", "Moments that are too large can reverse the polarisation's sign, as they do in iron.", "r²SCAN puts the magnetic metals Cr, Fe and Co too low in energy beside many of their compounds, so one that has been made can seem unstable, most of all where that element is among its competing phases.", "In our tests r²SCAN made most magnetic metals' net moments too large, a few by over half. A weak moment can be several times too large, and even a large one may not be real."], "caution": "Some of these results are doubtful; see the notes after them.", "structure": {"origin_choice": 2, "cell": {"a": 3.828, "b": 10.601, "c": 12.464}, "sites": [["La", "2a", 0.25, 0.25, 0.02], ["La", "4e", 0.25, 0.0669, 0.2921], ["Co", "2a", 0.25, 0.25, 0.4872], ["Co", "2b", 0.25, 0.75, 0.3504], ["Co", "2b", 0.25, 0.75, 0.7946], ["Co", "4e", 0.25, 0.1354, 0.7847], ["Co", "4e", 0.25, 0.5494, 0.0716], ["Co", "4e", 0.25, 0.5836, 0.5034], ["P", "2b", 0.25, 0.75, 0.1662], ["P", "2b", 0.25, 0.75, 0.6115], ["P", "4e", 0.25, 0.0977, 0.6009], ["P", "4e", 0.25, 0.549, 0.8891]], "relaxed_in": "r²SCAN", "starting_structure": "a guess, made by putting other elements into another crystal's structure, and relaxing or resizing it with learned potentials"}, "values": {"magnetic_order": "ferrimagnetic", "kind_of_order_is_decided_in_this_method": true, "net_moment_μB_per_formula_unit": 1.4, "magnetisation_T": 0.19, "site_moments_μB": {"Co1": 0.15, "Co2": 1.54, "Co3": -0.58, "Co4": 1.07, "Co5": 0.64, "Co6": 0.08}, "spin_polarisation_at_fermi_level_percent": 21, "list_of_orders": [{"order": "the ground state's order (spins opposed in none of the Co4–Co4 pairs at 2.43 Å, none of the Co4–Co5 pairs at 2.78 Å, none of the Co5–Co5 pairs at 2.82 Å, all of the Co3–Co5 pairs at 4.06 Å and all of the Co2–Co3 pairs at 5.54 Å)", "energy_meV_per_magnetic_atom": 0}, {"order": "spins opposed in none of the Co4–Co4 pairs at 2.43 Å, none of the Co4–Co5 pairs at 2.78 Å, none of the Co5–Co5 pairs at 2.82 Å, all of the Co3–Co5 pairs at 4.06 Å and none of the Co2–Co3 pairs at 5.54 Å", "energy_meV_per_magnetic_atom": 7.9}, {"order": "spins opposed in none of the Co4–Co4 pairs at 2.43 Å, none of the Co4–Co5 pairs at 2.78 Å, all of the Co5–Co5 pairs at 2.82 Å, 2/3 of the Co3–Co5 pairs at 4.06 Å and all of the Co2–Co3 pairs at 5.54 Å", "energy_meV_per_magnetic_atom": 14.0}, {"order": "spins opposed in all of the Co4–Co4 pairs at 2.43 Å, none of the Co4–Co5 pairs at 2.78 Å, none of the Co5–Co5 pairs at 2.82 Å, half of the Co3–Co5 pairs at 4.06 Å and all of the Co2–Co3 pairs at 5.54 Å", "energy_meV_per_magnetic_atom": 33}]}, "ground_state": {"method": "r²SCAN", "program": "dft", "energy_above_hull_meV_per_atom": 73}, "notes_on_the_results": {"notes": ["By their coarse meshes of k-points, the list's energies can be several meV off.", "Spins are parallel out to 3.83 Å, and opposed in all of the Co3–Co5 pairs at 4.06 Å and in none of the Co2–Co5 pairs at 4.07 Å. That leaves out the Co atoms with smaller moments.", "This is the lowest state found from 69 collinear starts. The list's distances and energies, per magnetic atom, are from rougher runs with fewer k-points, on the structure relaxed from parallel spins. Some spins of a parallel start turned over by themselves, so there is no relaxed parallel state to compare with. The list leaves out further states, from +14.9 up. The atoms that count as magnetic here are 2/3 of the Co."]}}